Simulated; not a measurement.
{"formula": "HfFeRhAl", "space_group": "F-43m", "property": "lattice thermal conductivity", "of": {"temperature_K": 300}, "method": {"name": "the phonons' Boltzmann equation with three-phonon, four-phonon and isotope scattering but none by spins, and wave-like tunnelling between branches, on forces from r²SCAN", "program": "The DFT code, phono3py 4.13 and FourPhonon 1.3, with our own scripts for the force constants", "known_error": "In our test of r²SCAN near 300 K on 44 crystals that are bonded in three dimensions, it lay typically 13% above single crystals' measured values and 50% above polycrystals', and one in ten was off by a factor of 2. None of those was a metal or a magnet, or held hydrogen."}, "notes": ["The conductivity is a mean over directions, for the perfect lattice as it is at 0 K, whether or not that survives to this temperature.", "The force constants were fitted to the forces in 62 randomly displaced supercells, without the long-range forces of Born charges, for which the crystal's gap in r²SCAN is too narrow.", "The strongest bonds set the cubic forces' share, which says little of a loosely held atom.", "The carriers' medians are weighted by the heat that each mode carries, and that of the free path needn't be the product of the other two. These medians follow whichever modes still carry the heat, so more scattering can raise them.", "Branches are counted from the lowest at each wavevector.", "The phonons' mesh has 3,375 wavevectors, and a listed mode's share of the heat is that of all its equivalent wavevectors together. The modes nearest Γ also stand for the longer waves that the mesh misses, so their shares, and those of the lowest frequencies, depend on the mesh.", "The grains' walls are taken to scatter every phonon.", "The crystal is taken as perfectly ordered, and any mixing of its elements on one kind of site, as in a solid solution, would usually lower the conductivity, and greatly if their masses differ widely.", "The heat capacity and the diffusivity too are the vibrations' alone.", "Wavevectors q are in the reciprocal axes of the conventional cell.", "The values leave out spin–orbit coupling.", "The remaining notes are on the crystal's structure and ground state.", "r²SCAN puts the magnetic metals Cr, Fe and Co too low in energy beside many of their compounds, so one that has been made can seem unstable, most of all where that element is among its competing phases.", "r²SCAN can choose the wrong magnetic order, or give one to a crystal that really has none."], "caution": "The crystal's structure or ground state is in some doubt; see the notes after the results.", "structure": {"cell": {"a": 6.133}, "sites": [["Hf", "4a", 0, 0, 0], ["Fe", "4c", 0.25, 0.25, 0.25], ["Rh", "4d", 0.75, 0.75, 0.75], ["Al", "4b", 0.5, 0.5, 0.5]], "relaxed_in": "r²SCAN", "starting_structure": "a calculated one from the Open Quantum Materials Database"}, "values": {"conductivity_W_per_m_K": 19, "isotopically_pure_conductivity_W_per_m_K": 19, "conductivity_in_100_nm_grains_W_per_m_K": 9.0, "frequency_below_which_heat_is_carried_in_100_nm_grains_cm-1": {"50%": 90, "90%": 184}, "percent_of_heat_by_the_lowest_three_branches_in_100_nm_grains": 89, "lattice_thermal_diffusivity_mm2_per_s": 7.2, "isochoric_heat_capacity_MJ_per_m3_K": 2.62, "heat_carriers": {"median_free_path_nm": 120, "median_speed_km_per_s": 3.0, "median_lifetime_ps": 32, "percent_of_heat_capacity_that_carries_half_the_heat": 1.1}, "frequency_below_which_heat_is_carried_cm-1": {"50%": 67, "90%": 137}, "percent_of_heat_by_frequency_cm-1": {"0 to 40": 20, "40 to 60": 20, "60 to 80": 16, "80 to 100": 18, "100 to 120": 9, "120 to 140": 7, "140 to 160": 3, "160 to 180": 0, "180 to 200": 2, "over 200": 4}, "percent_of_heat_by_branch": {"1": 30, "2": 25, "3": 40, "4": 0, "5": 1, "6": 0, "7 to 12": 4}, "modes_that_carry_the_most_heat": [{"branch": 3, "at": "q = (1/15, 1/15, 1/15)", "equivalent_wavevectors": 8, "frequency_cm-1": 35, "speed_km_per_s": 5.5, "lifetime_ps": 120, "percent_of_heat": 5.7}, {"branch": 3, "at": "q = (2/15, 0, 0)", "equivalent_wavevectors": 6, "frequency_cm-1": 40, "speed_km_per_s": 5.4, "lifetime_ps": 150, "percent_of_heat": 5.2}, {"branch": 3, "at": "q = (1/5, 1/15, 1/15)", "equivalent_wavevectors": 24, "frequency_cm-1": 66, "speed_km_per_s": 5.1, "lifetime_ps": 43, "percent_of_heat": 3.9}, {"branch": 1, "at": "q = (2/15, 2/15, 0)", "equivalent_wavevectors": 12, "frequency_cm-1": 33, "speed_km_per_s": 3.1, "lifetime_ps": 150, "percent_of_heat": 2.7}, {"branch": 1, "at": "q = (1/5, 1/5, 1/15)", "equivalent_wavevectors": 24, "frequency_cm-1": 49, "speed_km_per_s": 2.9, "lifetime_ps": 95, "percent_of_heat": 2.5}, {"branch": 3, "at": "q = (1/5, 1/5, 1/15)", "equivalent_wavevectors": 24, "frequency_cm-1": 85, "speed_km_per_s": 4.8, "lifetime_ps": 32, "percent_of_heat": 2.3}, {"branch": 3, "at": "q = (4/15, 2/15, 0)", "equivalent_wavevectors": 24, "frequency_cm-1": 86, "speed_km_per_s": 4.7, "lifetime_ps": 32, "percent_of_heat": 2.2}, {"branch": 3, "at": "q = (2/15, 2/15, 0)", "equivalent_wavevectors": 12, "frequency_cm-1": 57, "speed_km_per_s": 5.3, "lifetime_ps": 41, "percent_of_heat": 2.2}], "heat_capacity_weighted_anharmonic_linewidth_percent_of_frequency": 0.46, "cubic_forces_at_classical_thermal_displacements_percent_of_harmonic": 10, "four_phonon_percent_of_heat_carrying_phonons_scattering": 2, "tunnelling_percent_of_conductivity": 0}, "ground_state": {"method": "r²SCAN", "program": "dft", "energy_above_hull_meV_per_atom": 60, "magnetic_order": "antiferromagnetic"}, "notes_on_the_results": {"notes": ["The forces are those of the antiferromagnetic state that was calculated, at 0 K. Its spins then have less symmetry than the crystal, so the fit averages the force constants over their domains, and misses the harmonic forces by 1.0%. Heat that the spins carry is left out, and so is their scattering of phonons. That scattering would lower the lattice's part, above all where the spins are disordered. In our test at 300 K, MnF₂, MnO and MnTe, and NiO and Fe₂O₃ with a U, came out at 0.7 to 1.4 times their measured conductivities, but Cr₂O₃ at 3.4 times.", "The conductivity would be 2% higher without four-phonon scattering, and 2% lower in the relaxation-time approximation.", "Our own correction for the longest sound waves, which phono3py's mesh samples poorly, gives 10% of the conductivity.", "By the fitted force constants, the lowest optical mode at Γ is 199 cm⁻¹, with 48% of its kinetic energy on Hf and 42% on Rh; and the lowest mode of the waves that double the cell, at L, is 106 cm⁻¹, moving the atoms mostly across the wavevector, with 68% of its kinetic energy on Hf and 26% on Rh. A mode can be low because its atoms are heavy, so these shares needn't show which atom is held most loosely.", "A separate calculation of its harmonic spectrum, by frozen waves, found no imaginary mode at its own wavevectors.", "The remaining notes are on the crystal's structure and ground state.", "Calculated moments can open a gap as narrow as this crystal's in one that is really a metal, as r²SCAN's do in TaSe₂, though a real gap may also be wider."]}, "run_times": {"this_property": ["Drawing of randomly displaced supercells: 1 s on 4 vCPUs (AMD EPYC).", "r²SCAN single point, 66 runs (spin-polarised): from 52 s (24 atoms, 72 k-points) to 4.1 min (40 atoms, 80 k-points) on 16 vCPUs (AMD EPYC), summing to 1.7 h.", "phono3py and FourPhonon, phonon Boltzmann transport with three-phonon scattering and randomly sampled four-phonon processes, after a fit of force constants to given forces (4 atoms, 3,375 three-phonon q-points): 83 s on 16 vCPUs (AMD EPYC).", "Together these used 27 vCPU-hours."]}}